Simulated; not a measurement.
{"formula": "HfZrFeSi2", "space_group": "C2/m", "property": "relaxed structure and formation energy", "method": {"name": "r²SCAN", "program": "dft", "known_error": "On magnetic metals in our tests, it missed measured formation enthalpies by 0.08 eV per atom and volumes by 2% on average. Its competing phases and elements may have used any of our builds. Put on one zero, their energies agreed within 0.13 meV per atom in nine of ten, but about one magnetic run in fifty ended in another state."}, "notes": ["A learned potential took the relaxation's first steps, and DFT finished it. No distortion of lower symmetry was looked for, except any that an order of spins or orbitals brings, so the crystal may be unstable against one.", "The values with spin–orbit coupling rest on a further run, with no atom moved and the spins started along c. All the others leave it out.", "The hull is built from a list of measured and predicted phases of these elements, in the same method. Most of those were relaxed by a learned potential and then loosely by DFT, which in a few left the potential's cell as it was.", "In our tests the cohesive energies of 22 transition metals missed by 0.4 eV per atom on average, and a compound carries its elements' errors in proportion.", "The states at the Fermi level are averaged over about 0.1 eV.", "A label such as Si1 counts that element's sites, in the structure's order.", "Our list of phases has no other structure of this formula, so none was compared.", "r²SCAN puts the magnetic metals Cr, Fe and Co too low in energy beside many of their compounds, so one that has been made can seem unstable, most of all where that element is among its competing phases. In our tests, the formation energies of CoSb, Co₂P, Zr₂Co, HfCo₂, FeGe, FeSi and Cr₃Si lay about 0.1 to 0.2 eV per atom above measured ones, but those of Pt's alloys with Cr or Fe (CrPt₃, FePt, FePt₃ and Fe₃Pt) lay about as far below.", "r²SCAN can give a metal moments that are too large, or that the real one lacks, and can choose the wrong order."], "values": {"formation_energy_eV_per_atom": -0.782, "energy_above_hull_meV_per_atom": 21, "cohesive_energy_eV_per_atom": 5.99, "band_gap_eV": 0.0, "states_at_fermi_level_per_eV_per_atom": 0.46, "unenhanced_sommerfeld_coefficient_mJ_per_K2_per_mol_of_atoms": 1.08, "density_g_per_cm3": 7.94, "volume_Å3_per_atom": 15.96, "magnetic_order": "antiferromagnetic", "kind_of_order_is_decided_in_this_method": true, "net_moment_μB_per_formula_unit": 0.0, "formation_energy_with_spin_orbit_eV_per_atom": -0.783, "band_gap_with_spin_orbit_eV": 0.0, "states_at_fermi_level_with_spin_orbit_per_eV_per_atom": 0.46, "dimensions_of_bonding": 3, "is_polar": false, "nearest_neighbours_Å": {"Fe–Si": 2.27, "Hf–Si": 2.7, "Zr–Si": 2.75}, "neighbours": {"Hf": "7 Si at 2.70 to 3.13 Å, 4 Fe (2 at 2.78, 1 at 2.85 and 1 at 2.99 Å), 1 Hf at 3.29 Å and 4 Zr (2 at 3.41, 1 at 3.42 and 1 at 3.57 Å)", "Zr": "6 Si (1 at 2.75, 2 at 2.79 and 3 at 2.85 Å), 2 Fe at 3.11 Å, 3 Zr (1 at 3.27 and 2 at 3.33 Å) and 4 Hf (2 at 3.41, 1 at 3.42 and 1 at 3.57 Å)", "Fe": "4 Si (2 at 2.27, 1 at 2.35 and 1 at 2.39 Å), 4 Hf (2 at 2.78, 1 at 2.85 and 1 at 2.99 Å), 2 Fe at 2.96 Å and 2 Zr at 3.11 Å", "Si1": "3 Fe (2 at 2.27 and 1 at 2.35 Å), 1 Si at 2.50 Å, 1 Zr at 2.75 Å and 5 Hf (2 at 2.82, 2 at 2.85 and 1 at 3.13 Å)", "Si2": "1 Fe at 2.39 Å, 1 Si at 2.46 Å, 2 Hf at 2.70 Å and 5 Zr (2 at 2.79 and 3 at 2.85 Å)"}, "lowest_mixture_of_other_formulas": [{"formula": "HfFeSi", "space_group": "Pnma", "share_of_atoms": 0.6, "formation_energy_eV_per_atom": -0.685, "structure_is_from": "our own calculations"}, {"formula": "ZrSi", "space_group": "Cmcm", "share_of_atoms": 0.4, "formation_energy_eV_per_atom": -0.98, "structure_is_from": "the Materials Project"}], "energy_above_that_mixture_meV_per_atom": 21}, "structure": {"cell": {"a": 9.849, "b": 3.888, "c": 9.477, "beta": 118.39}, "sites": [["Hf", "4i", 0.0028, 0, 0.3276], ["Zr", "4i", 0.1886, 0, 0.1009], ["Fe", "4i", 0.2784, 0, 0.6289], ["Si", "4i", 0.3558, 0, 0.4298], ["Si", "4i", 0.4873, 0, 0.1227]], "relaxed_in": "r²SCAN", "before_relaxation": {"source": "a calculated one from the Open Quantum Materials Database", "space_group": "C2/m", "cell": {"a": 9.835, "b": 3.896, "c": 9.433, "beta": 118.44}, "sites": [["Hf", "4i", 0.0011, 0, 0.3284], ["Zr", "4i", 0.1871, 0, 0.1012], ["Fe", "4i", 0.2758, 0, 0.624], ["Si", "4i", 0.3536, 0, 0.4285], ["Si", "4i", 0.4885, 0, 0.1259]]}}, "notes_on_the_results": {"notes": ["The formation energy is relative to hcp Hf, ω-Zr (lower in r²SCAN than its usual form), ferromagnetic bcc Fe and diamond Si."]}, "run_times": {"relaxation_and_ground_state": ["The learned potential PET-OMat, first guess at the structure, which DFT may not use (10 atoms): 8 s on 4 vCPUs (Intel Xeon).", "r²SCAN single point, 5 runs (10 atoms): from 14 s (300 k-points, light settings) to 20 s (384 k-points, light settings) on 4 vCPUs (AMD EPYC), summing to 86 s.", "r²SCAN single point, 25 runs: from 8 s (10 atoms, 288 k-points, spin-polarised, light settings) to 88 s (20 atoms, 400 k-points, spin-polarised) on 16 vCPUs (AMD EPYC), summing to 12 min.", "r²SCAN relaxation, 6 runs: from 15 s (10 atoms, 288 k-points, 6 steps) to 71 s (20 atoms, 128 k-points, spin-polarised, 8 steps) on 16 vCPUs (AMD EPYC), summing to 4.6 min.", "r²SCAN single point with band energies (20 atoms, 400 k-points, bands at 426 k-points, spin-polarised): 3.5 min on 16 vCPUs (AMD EPYC).", "r²SCAN single point with density of states (20 atoms, 72 k-points, 576-point k-mesh for the density of states, spin-polarised): 49 s on 16 vCPUs (AMD EPYC).", "r²SCAN+SOC single point with density of states (20 atoms, 72 k-points, 576-point k-mesh for the density of states): 4.8 min on 16 vCPUs (AMD EPYC).", "Together these used 7.0 vCPU-hours."]}}